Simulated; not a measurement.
{"material": "Hf0.25Zr0.75O2 with Ga on 12.5% of the cation sites and compensating vacancies on 3.12% of the O sites, stress-free", "wanted": "its permittivity, stiffness and piezoelectric constants", "series": ["Fluorite oxides with 4 Ga on cation sites and 2 anion vacancies, in a cell of 32 formula units, stress-free: the host changes", "Hf0.25Zr0.75O2 with 4 X on cation sites and 2 anion vacancies, in a cell of 32 formula units, stress-free: the element X changes", "Hf0.25Zr0.75O2 with 2n Ga on cation sites and n anion vacancies, in a cell of 32 formula units, stress-free: the number n changes"], "method": "Plane-wave PAW DFT in our DFT code, at 0 K, in a neutral periodic cell of 32 formula units, Zr21Hf7Ga4O62, with a smooth cutoff centred at 570 eV (510 in HSE06). Structures were searched with the learned potential PET-MAD, and relaxed on the forces of r²SCAN+rVV10. The cations are in one fixed quasi-random arrangement. Vacancies and guest anions are on the lowest sites that a search of each stress-free phase found. The search for the tetragonal phase leans against forms in which Hf and Zr lose their eighth bond, so such a form can lie lower. The cell's edges are relaxed and its angles held, but for the monoclinic one. Values in r²SCAN, PBEsol, LDA and HSE06 are each relaxed again in that functional, on its own lattice. Gaps are between the last filled and the first empty level on four k-points that include Γ, after a search for lower electronic states. Optical permittivities and Born charges are by perturbation theory, on k-points that our DFT code refines. The ions' harmonic response, the stiffness and the Berry phases are by finite differences on the k-point (¼, ¼, ¼), and in HSE06 on those four points.", "definitions": "Permittivities are relative and at fixed strain, stiffnesses are at fixed field, and piezoelectric constants are the proper ones. All are those of one domain, with no part from moving walls, hopping defects or a change of phase. Axes 1, 2 and 3 are x, y and z, which lie along or near each cell's a, b and c. In the polar phase a is the long axis, and c points along the polarisation as counted from the fluorite structure. The tetragonal phase has a cell like the fluorite's, and its fourfold axis is that of its largest shift, which is usually a. d33f is along c, with the plane across it clamped. A mean is a third of the trace. The effective polar frequency is that at which one vibration with all the Born charges' strength would give the ions' part of the permittivity. The shifts are means along axis 3, for a field or a strain along it, and linearity is tested only there. Coordinations are Hoppe's effective ones.", "known_errors": ["Mean errors of r²SCAN+rVV10 against measurements at room temperature, with marks that were set beforehand: monoclinic and polar fluorites' static permittivity, 17% on 4 values (mark 25%); bulk yttria-stabilised zirconia's static permittivity, 21% on 4 values (mark 20%) and 44% on 1 change with doping, which misses; doped tetragonal and cubic films' static permittivity, 41% on 6 values (mark 25%), which misses; yttria-stabilised zirconia's optical permittivity, 9% on 1 value (mark 10%).", "For HfO2 and its alloys alone, the sizes were off by these amounts: static permittivity −31 to +145% (8 values).", "For ZrO2 and its alloys alone, the sizes were off by these amounts: static permittivity −11 to +27% (6 values); optical permittivity +9% (1 value).", "Laboratories differ by up to about half on these permittivities. Stiffnesses, piezoelectric constants, strained films and uncompensated vacancies weren't checked against measurements.", "Against denser k-meshes, in one or two doped cells, the semilocal permittivities, stiffnesses and e33 moved by 0.2% at most, and the shears' e by under 2%, but the one k-point splits tetragonal HfO2's two equal principal values by up to 6%.", "In 16 polar cells VASP, along our DFT code's patterns of shifts, differed on average by 2.9% in the ions' part of ε33, 3.7% in e33 and 0.6% in C33.", "In 3 doped hafnias, the standard deviation between two or three quasi-random arrangements was 0 to 2% in the monoclinic phase's mean static permittivity, 1 to 5% in the polar one's, 18 to 39% in the tetragonal one's and 7 to 43% in e33.", "In 5 doped zirconias, the standard deviation between two or three quasi-random arrangements was 0 to 1% in the monoclinic phase's mean static permittivity, 1 to 10% in the polar one's, 2 to 7% in the tetragonal one's and 3 to 32% in e33."], "doubts": ["Some of these results are doubtful; see the notes after them."], "phases": {"polar orthorhombic (Pca2₁)": {"mean_static_permittivity": {"r²SCAN+rVV10": 27.9, "r²SCAN": 27.8, "PBEsol": 29.0, "LDA": 38.2, "HSE06": 26.8}, "static_permittivity_11_22_33": {"r²SCAN+rVV10": [20.4, 27.8, 35.4], "r²SCAN": [20.6, 28.3, 34.4], "PBEsol": [21.5, 29.1, 36.3], "LDA": [20.7, 34.2, 59.5], "HSE06": [20.1, 27.3, 33.2]}, "mean_optical_permittivity": {"r²SCAN+rVV10": 4.8, "r²SCAN": 4.77, "PBEsol": 5.23, "LDA": 5.23, "HSE06": 4.46}, "e33_C_per_m2": {"r²SCAN+rVV10": -1.43, "r²SCAN": -1.35, "PBEsol": -1.46, "LDA": -1.93, "HSE06": -1.37}, "e31_C_per_m2": {"r²SCAN+rVV10": -0.91, "r²SCAN": -1.22, "PBEsol": -0.92, "LDA": 1.97, "HSE06": -1.38}, "e32_C_per_m2": {"r²SCAN+rVV10": -1.97, "r²SCAN": -1.83, "PBEsol": -1.92, "LDA": -2.74, "HSE06": -1.78}, "e15_C_per_m2": {"r²SCAN+rVV10": -0.09, "r²SCAN": -0.13, "PBEsol": -0.07, "LDA": 0.03, "HSE06": -0.15}, "e24_C_per_m2": {"r²SCAN+rVV10": 0.93, "r²SCAN": 0.81, "PBEsol": 0.89, "LDA": 1.62, "HSE06": 0.67}, "d33_pm_per_V": {"r²SCAN+rVV10": -2.1, "r²SCAN": -1.9, "PBEsol": -2.3, "LDA": -7.4, "HSE06": -2.0}, "d31_pm_per_V": {"r²SCAN+rVV10": 0.8, "r²SCAN": -1.5, "PBEsol": 0.6, "LDA": 39.0, "HSE06": -2.7}, "d32_pm_per_V": {"r²SCAN+rVV10": -5.1, "r²SCAN": -4.1, "PBEsol": -5.0, "LDA": -23.0, "HSE06": -3.4}, "d15_pm_per_V": {"r²SCAN+rVV10": -1.5, "r²SCAN": -2.6, "PBEsol": -1.2, "LDA": 0.9, "HSE06": -3.3}, "d24_pm_per_V": {"r²SCAN+rVV10": 15.4, "r²SCAN": 13.2, "PBEsol": 15.5, "LDA": 56.5, "HSE06": 10.6}, "d33f_pm_per_V": {"r²SCAN+rVV10": -3.77, "r²SCAN": -3.7, "PBEsol": -4.0, "LDA": -4.77, "HSE06": -3.75}, "C11_C22_C33_GPa": {"r²SCAN+rVV10": [304, 360, 366], "r²SCAN": [286, 356, 361], "PBEsol": [294, 344, 350], "LDA": [297, 366, 371], "HSE06": [279, 365, 366]}, "C23_C13_C12_GPa": {"r²SCAN+rVV10": [125, 93, 124], "r²SCAN": [123, 84, 115], "PBEsol": [120, 93, 121], "LDA": [128, 112, 146], "HSE06": [123, 78, 110]}, "C44_C55_C66_GPa": {"r²SCAN+rVV10": [66, 53, 77], "r²SCAN": [65, 48, 74], "PBEsol": [62, 50, 74], "LDA": [59, 53, 65], "HSE06": [67, 45, 74]}, "Hill_bulk_and_shear_moduli_GPa": {"r²SCAN+rVV10": [188, 80], "r²SCAN": [180, 78], "PBEsol": [182, 76], "LDA": [194, 68], "HSE06": [178, 78]}, "gap_eV": {"r²SCAN+rVV10": 4.3, "r²SCAN": 4.32, "PBEsol": 3.77, "LDA": 3.8, "HSE06": 5.47}, "lattice_constants_A": {"r²SCAN+rVV10": [5.258, 5.028, 5.07], "r²SCAN": [5.279, 5.039, 5.084], "PBEsol": [5.249, 5.023, 5.063], "LDA": [5.195, 4.987, 5.022], "HSE06": [5.27, 5.03, 5.075]}, "what_explains_them_in_r²SCAN+rVV10": {"volume_per_cation_site_A3": 33.5, "density_g_per_cm3": 6.87, "by_element": {"Ga": {"coordination": 5.1, "bond_A": 1.958, "bader_charge_e": 2.0, "mean_born_charge_e": 3.45, "shift_against_O_pm_per_MV_per_cm": 1.21, "shift_against_O_pm_per_percent_of_strain": -0.81}, "Zr": {"coordination": 6.4, "bond_A": 2.131, "bader_charge_e": 2.68, "mean_born_charge_e": 5.28, "shift_against_O_pm_per_MV_per_cm": 1.47, "shift_against_O_pm_per_percent_of_strain": -1.1}, "Hf": {"coordination": 6.3, "bond_A": 2.112, "bader_charge_e": 2.72, "mean_born_charge_e": 5.15, "shift_against_O_pm_per_MV_per_cm": 1.41, "shift_against_O_pm_per_percent_of_strain": -0.69}, "O": {"coordination": 3.2, "bond_A": 2.104, "bader_charge_e": -1.35, "mean_born_charge_e": -2.59}}, "largest_shear_stress_that_the_held_shape_leaves_GPa": 1.6, "anions'_mean_polar_shift_A": 0.189, "vacancies'_and_guest_anions'_sites": [{"what": "anion vacancy", "bonded_sites": ["Ga", "Hf", "Zr"], "nearest_dopant_A": 2.1, "nearest_vacancy_A": 2.8}, {"what": "anion vacancy", "bonded_sites": ["Ga", "Zr", "Zr"], "nearest_dopant_A": 2.2, "nearest_vacancy_A": 2.8}], "effective_polar_frequency_per_cm": 270, "ions'_part_of_the_permittivity_33": {"linear": 30.6, "between fields of ±1 MV/cm": 31.6}, "with_the_ions_clamped": {"e33_C_per_m2": 0.44, "C33_GPa": 432}, "ions'_part_of_e33_C_per_m2": {"linear": -1.86, "between strains of ±0.5%": -1.87}}}, "tetragonal (P4₂/nmc)": {"mean_static_permittivity": {"r²SCAN+rVV10": 26.2, "r²SCAN": 27.0, "PBEsol": 27.9, "LDA": 32.7, "HSE06": 26.3}, "static_permittivity's_principal_values": {"r²SCAN+rVV10": [23.4, 26.9, 28.4], "r²SCAN": [23.0, 28.1, 29.8], "PBEsol": [25.0, 28.3, 30.4], "LDA": [24.5, 29.0, 44.7], "HSE06": [22.3, 27.3, 29.4]}, "mean_optical_permittivity": {"r²SCAN+rVV10": 4.86, "r²SCAN": 4.84, "PBEsol": 5.29, "LDA": 5.28, "HSE06": 4.51}, "Hill_bulk_and_shear_moduli_GPa": {"r²SCAN+rVV10": [205, 83]}, "gap_eV": {"r²SCAN+rVV10": 4.26, "r²SCAN": 4.27, "PBEsol": 3.71, "LDA": 3.7, "HSE06": 5.44}, "lattice_constants_A": {"r²SCAN+rVV10": [5.146, 5.057, 5.083], "r²SCAN": [5.165, 5.069, 5.094], "PBEsol": [5.136, 5.051, 5.076], "LDA": [5.091, 5.009, 5.034], "HSE06": [5.155, 5.059, 5.083]}, "share_of_Hf_and_Zr_with_eight_bonds_of_those_that_vacancies_allow": {"r²SCAN+rVV10": 0.43, "r²SCAN": 0.43, "PBEsol": 0.43, "LDA": 0.52, "HSE06": 0.43}, "what_explains_them_in_r²SCAN+rVV10": {"volume_per_cation_site_A3": 33.07, "density_g_per_cm3": 6.961, "by_element": {"Ga": {"coordination": 4.3, "bond_A": 1.895, "bader_charge_e": 1.98, "mean_born_charge_e": 3.29, "shift_against_O_pm_per_MV_per_cm": 0.75}, "Zr": {"coordination": 6.6, "bond_A": 2.145, "bader_charge_e": 2.69, "mean_born_charge_e": 5.31, "shift_against_O_pm_per_MV_per_cm": 0.97}, "Hf": {"coordination": 6.7, "bond_A": 2.134, "bader_charge_e": 2.73, "mean_born_charge_e": 5.2, "shift_against_O_pm_per_MV_per_cm": 0.86}, "O": {"coordination": 3.2, "bond_A": 2.107, "bader_charge_e": -1.35, "mean_born_charge_e": -2.6}}, "largest_shear_stress_that_the_held_shape_leaves_GPa": 0.8, "anions'_mean_tetragonal_shift_along_a_b_c_A": [0.27, 0.05, 0.05], "vacancies'_and_guest_anions'_sites": [{"what": "anion vacancy", "bonded_sites": ["Ga", "Ga", "Hf", "Zr"], "nearest_dopant_A": 2.1, "nearest_vacancy_A": 3.2}, {"what": "anion vacancy", "bonded_sites": ["Ga", "Hf", "Zr", "Zr"], "nearest_dopant_A": 2.1, "nearest_vacancy_A": 3.2}], "effective_polar_frequency_per_cm": 281, "ions'_part_of_the_permittivity_33": {"linear": 23.1, "between fields of ±1 MV/cm": 23.1}}}, "monoclinic (P2₁/c)": {"mean_static_permittivity": {"r²SCAN+rVV10": 18.3, "r²SCAN": 18.7, "PBEsol": 19.2, "LDA": 18.2, "HSE06": 18.2}, "static_permittivity's_principal_values": {"r²SCAN+rVV10": [16.0, 18.6, 20.4], "r²SCAN": [16.4, 19.0, 20.8], "PBEsol": [16.8, 19.5, 21.4], "LDA": [15.9, 18.5, 20.3], "HSE06": [16.2, 18.3, 20.2]}, "mean_optical_permittivity": {"r²SCAN+rVV10": 4.66, "r²SCAN": 4.64, "PBEsol": 5.06, "LDA": 5.06, "HSE06": 4.33}, "Hill_bulk_and_shear_moduli_GPa": {"r²SCAN+rVV10": [200, 87]}, "gap_eV": {"r²SCAN+rVV10": 4.18, "r²SCAN": 4.22, "PBEsol": 3.68, "LDA": 3.67, "HSE06": 5.39}, "lattice_constants_A": {"r²SCAN+rVV10": [5.299, 5.108, 5.158], "r²SCAN": [5.316, 5.123, 5.166], "PBEsol": [5.291, 5.105, 5.156], "LDA": [5.242, 5.061, 5.119], "HSE06": [5.307, 5.122, 5.151]}, "what_explains_them_in_r²SCAN+rVV10": {"angles_deg": [90.0, 90.0, 99.1], "volume_per_cation_site_A3": 34.46, "density_g_per_cm3": 6.68, "by_element": {"Ga": {"coordination": 5.0, "bond_A": 1.958, "bader_charge_e": 2.01, "mean_born_charge_e": 3.51, "shift_against_O_pm_per_MV_per_cm": 0.62}, "Zr": {"coordination": 6.4, "bond_A": 2.127, "bader_charge_e": 2.67, "mean_born_charge_e": 5.2, "shift_against_O_pm_per_MV_per_cm": 0.54}, "Hf": {"coordination": 6.6, "bond_A": 2.121, "bader_charge_e": 2.72, "mean_born_charge_e": 5.1, "shift_against_O_pm_per_MV_per_cm": 0.52}, "O": {"coordination": 3.3, "bond_A": 2.105, "bader_charge_e": -1.34, "mean_born_charge_e": -2.56}}, "largest_shear_stress_that_the_held_shape_leaves_GPa": 1.7, "vacancies'_and_guest_anions'_sites": [{"what": "anion vacancy", "bonded_sites": ["Ga", "Zr", "Zr"], "nearest_dopant_A": 2.1, "nearest_vacancy_A": 5.6}, {"what": "anion vacancy", "bonded_sites": ["Ga", "Zr", "Zr"], "nearest_dopant_A": 2.0, "nearest_vacancy_A": 5.6}], "effective_polar_frequency_per_cm": 345, "ions'_part_of_the_permittivity_33": {"linear": 13.9, "between fields of ±1 MV/cm": 13.9}}}}, "changes": {"from": "Hf0.25Zr0.75O2, stress-free", "the polar phase's mean static permittivity": {"r²SCAN+rVV10": 4.0, "r²SCAN": 3.1, "PBEsol": 3.7, "LDA": 14.6, "HSE06": 3.1, "methods_agree_on_the_sign": "yes"}, "the polar phase's e33, in C/m²": {"r²SCAN+rVV10": 0.16, "r²SCAN": 0.08, "PBEsol": 0.04, "LDA": -0.24, "HSE06": 0.01, "methods_agree_on_the_sign": "no"}, "the polar phase's d33 with its plane clamped, in pm/V": {"r²SCAN+rVV10": 0.38, "r²SCAN": -0.01, "PBEsol": 0.05, "LDA": -0.32, "HSE06": -0.32, "methods_agree_on_the_sign": "no"}, "the tetragonal phase's mean static permittivity": {"r²SCAN+rVV10": -27.3, "r²SCAN": -38.2, "PBEsol": -28.7, "LDA": -10.1, "HSE06": -30.6, "methods_agree_on_the_sign": "yes"}, "the monoclinic phase's mean static permittivity": {"r²SCAN+rVV10": -0.8, "r²SCAN": -0.8, "PBEsol": -0.8, "LDA": -0.8, "HSE06": -0.5, "methods_agree_on_the_sign": "yes"}}, "r²SCAN+rVV10_structure_of_the_polar_phase": {"cell_A": [[10.516, 0.0, 0.0], [0.0, 10.055, 0.0], [0.0, 0.0, 10.139]], "fractional_positions": {"Ga": "0.9993 0.9967 0.9926; 0.7879 0.4994 0.7421; 0.4685 0.5029 0.4853; 0.4964 0.2905 0.2750", "Zr": "0.9838 0.9915 0.5041; 0.0126 0.7610 0.7581; 0.9820 0.4908 0.0036; 0.9930 0.5008 0.4975; 0.0051 0.2498 0.7554; 0.0115 0.2511 0.2558; 0.7574 0.9860 0.7601; 0.7690 0.9743 0.2383; 0.7288 0.7294 0.9745; 0.7381 0.7515 0.4973; 0.7625 0.4873 0.2581; 0.7318 0.2664 0.0048; 0.4940 0.9785 0.9767; 0.4924 0.9969 0.4994; 0.5090 0.2653 0.7487; 0.2647 0.9940 0.7515; 0.2379 0.7671 0.5029; 0.2623 0.4942 0.7519; 0.2564 0.4942 0.2517; 0.2289 0.2529 0.0048; 0.2372 0.2597 0.5024", "Hf": "0.0228 0.7665 0.2501; 0.7431 0.2762 0.5294; 0.5081 0.7281 0.7262; 0.5206 0.7559 0.2440; 0.4749 0.4827 0.0116; 0.2824 0.0008 0.2432; 0.2375 0.7578 0.0032", "O": "0.8548 0.8518 0.8724; 0.8851 0.8614 0.6267; 0.8737 0.8465 0.3739; 0.9112 0.8966 0.1227; 0.9257 0.5983 0.8317; 0.8231 0.5917 0.5733; 0.9345 0.5915 0.3190; 0.8138 0.5850 0.0791; 0.8521 0.3641 0.8735; 0.9019 0.3671 0.6260; 0.8587 0.3550 0.3809; 0.8843 0.3505 0.1276; 0.9128 0.1013 0.8647; 0.8296 0.1111 0.6116; 0.9098 0.0980 0.3405; 0.7132 0.1407 0.1594; 0.6015 0.8603 0.8544; 0.6378 0.8869 0.6148; 0.6222 0.9015 0.3632; 0.6490 0.8808 0.1025; 0.6750 0.6294 0.8101; 0.5705 0.6420 0.5572; 0.6842 0.6598 0.3180; 0.5654 0.6468 0.0732; 0.5898 0.3607 0.9053; 0.6644 0.3791 0.6715; 0.6076 0.3816 0.4018; 0.6203 0.3844 0.1464; 0.6573 0.1117 0.8890; 0.5858 0.1553 0.5812; 0.3587 0.8586 0.8742; 0.3888 0.8615 0.6224; 0.3721 0.8685 0.3704; 0.4009 0.8561 0.1180; 0.4275 0.5869 0.8353; 0.3285 0.6069 0.5857; 0.4300 0.5971 0.3190; 0.3110 0.5876 0.0764; 0.3506 0.3539 0.8773; 0.3984 0.3701 0.6241; 0.3576 0.3729 0.3825; 0.3795 0.3489 0.1363; 0.4298 0.0915 0.8157; 0.3272 0.0979 0.5739; 0.4557 0.1151 0.3215; 0.3385 0.0935 0.0669; 0.1089 0.8951 0.8882; 0.1360 0.8949 0.6317; 0.1168 0.9004 0.3813; 0.1618 0.8810 0.1411; 0.1784 0.6595 0.8290; 0.0734 0.6612 0.5815; 0.1781 0.6585 0.3347; 0.0648 0.6603 0.0762; 0.1035 0.3877 0.8752; 0.1438 0.3937 0.6235; 0.1105 0.3878 0.3742; 0.1297 0.3886 0.1258; 0.1732 0.1527 0.8285; 0.0729 0.1548 0.5783; 0.1866 0.1572 0.3223; 0.0673 0.1420 0.0844"}}, "notes_on_the_results": {"doubts": ["In every method the polar cell lies 26 to 30% of the way from the pure phase to the tetragonal phase, so its piezoelectric constants can be far from an undistorted one's.", "The polar phase's softest strain has a modulus of 48 GPa in r²SCAN+rVV10, 45 GPa in r²SCAN, 45 GPa in PBEsol, 27 GPa in LDA and 43 GPa in HSE06, so the constants d that involve it are uncertain.", "In every method the tetragonal cell has distorted with the cell's own period, and only 43 to 52% of the Hf and Zr that could have eight bonds keep them. That can halve its permittivity."]}, "run_times": ["one phase's search with PET-MAD, and its r²SCAN+rVV10 relaxations in our DFT code, 6 runs (94 atoms): 589 to 7,644 s each on 8 vCPUs (AMD EPYC, Intel Xeon).", "r²SCAN+rVV10 relaxations and responses to fields and strains, for 3 phases, in our DFT code (94 atoms): 2,779 s on 16 vCPUs (AMD EPYC).", "the phases relaxed again in r²SCAN, in our DFT code, with steps from PET-MAD (94 atoms): 208 s on 8 vCPUs (Intel Xeon).", "r²SCAN relaxations and responses to fields and strains, for 3 phases, in our DFT code (94 atoms): 2,071 s on 16 vCPUs (Intel Xeon 6975P-C).", "the phases relaxed again in PBEsol, in our DFT code, with steps from PET-MAD (94 atoms): 101 s on 8 vCPUs (AMD EPYC).", "PBEsol relaxations and responses to fields and strains, for 3 phases, in our DFT code (94 atoms): 2,410 s on 16 vCPUs (Intel Xeon).", "the phases relaxed again in LDA, in our DFT code, with steps from PET-MAD (94 atoms): 164 s on 8 vCPUs (Intel Xeon).", "LDA relaxations and responses to fields and strains, for 3 phases, in our DFT code (94 atoms): 1,245 s on 16 vCPUs (Intel Xeon).", "HSE06 relaxations and responses to fields and strains, for 3 phases, in our DFT code (94 atoms): 415 s on one H100."]}